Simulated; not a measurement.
{"material": "amorphous Si₆₄Ca₂₃Zr₁₃ oxynitride with 44% N", "family": "silicate glasses and oxynitrides", "design": {"base": "Si", "second": "Ca", "second_percent": 23, "third": "Zr", "third_percent": 13, "fourth": null, "fourth_percent": 0, "nitrogen": 44}, "nominal_atomic_percent": {"Ca": 9.38, "N": 26.05, "O": 33.15, "Si": 26.11, "Zr": 5.3}, "method": "One cell of this glass, which learned potentials quenched from the melt and DFT then relaxed. One cell's values scatter about the glass's. Springs kept the hot anions from pairing. So fast a quench leaves more disorder than a real glass has, and the composition may really crystallise or unmix. VASP then calculated the cells in r²SCAN+rVV10 at one k-point, without spin. A cell counts as relaxed if no force is over 0.15 eV/Å. A learned potential proposes how the ions follow a strain or a field, and directions in which it slides are pinned. That can leave one cell's modulus a fifth too high. The moduli are Voigt's averages, an upper bound. Neighbours are counted within 1.32 times the cation's usual distance to its three nearest anions, and their means are over the cations. The mean bond length averages each kind of bond's median. The formation energy is from the elements' crystals and molecules, whose runs had their own cutoff and k-meshes, with no correction. The electrons' responses are plain r²SCAN's. The spectrum is of independent electrons on a finer mesh, with the empty bands raised by HSE06's shift. Tauc's line is fitted where α is 30,000 to 200,000 per cm, and no gap is given where it ends well below the cells' lowest transitions. The index is at 633 nm, from ε∞ in a finite field, with that spectrum's dispersion.", "check_against_measurements": {"summary": "Against measurements on dense films and bulk glasses of oxides and oxynitrides, this method's mean error, and its root-mean-square error in a change, were: density 1% low and 5% (45 cases); Young's modulus 18% low and 21% (29 cases); index 1% high and 3% (34 cases); dielectric constant κ 3% low and 37% (76 cases); Tauc gap 13% low and 23% (31 cases, and 1 with no value). Over amorphous materials of all sorts, they were 1% high and 2% for 50 bond lengths, and 1% high and 13% for 53 coordination numbers. No formation energy or thermal conductivity was compared.", "properties": {"density": {"bar": "met", "least_change_taken_as_resolved": "12%"}, "Young's modulus": {"bar": "missed, with an error in a change of 21% (23% among films), against a bar of 11% and 64% for predicting no change", "least_change_taken_as_resolved": "26%"}, "refractive index": {"bar": "missed, with an error in a change of 4.1% among films, against a bar of 3.5% and 19% for predicting no change", "least_change_taken_as_resolved": "7%"}, "dielectric constant κ": {"bar": "missed, with an error in a change of 37% (45% among films), against a bar of 15% and 90% for predicting no change", "least_change_taken_as_resolved": "45%"}, "Tauc gap": {"bar": "missed, with an error in a change of 23%, against a bar of 9% and 39% for predicting no change", "least_change_taken_as_resolved": "26%"}, "mean bond length": {"bar": "missed, with an error in a change of 2.7% among films, against a bar of 2% and 22% for predicting no change", "least_change_taken_as_resolved": "4%"}, "mean coordination number": {"bar": "missed, with an error in a change of 13% (15% among films), against a bar of 10% and 69% for predicting no change", "least_change_taken_as_resolved": "17%"}}}, "atoms_in_the_cell": {"Ca": 10, "N": 26, "O": 33, "Si": 26, "Zr": 5}, "density_g_per_cm3": 3.214, "youngs_modulus_gpa": 115.936, "mean_coordination": 4.683, "mean_bond_length_angstrom": 2.003, "formation_energy_ev_per_atom": -2.277, "static_dielectric_constant": 10.775, "refractive_index": 1.886, "tauc_gap_ev": 3.783, "bulk_modulus_gpa": 90.221, "shear_modulus_gpa": 45.082, "electronic_dielectric_constant": 3.45, "hse06_gap_between_levels_at_gamma_ev": 3.676, "failures": [], "structure_from_the_learned_potential": {"cubic_cell_side_angstrom": 10.88, "positions_angstrom": {"Ca": [[0.002, 9.027, 3.626], [7.629, 3.336, 2.437], [4.408, 2.165, 3.369], [8.514, 7.464, 2.198], [8.156, 3.391, 6.772], [7.314, 6.992, 8.973], [6.666, 10.689, 1.767], [8.78, 9.329, 6.296], [1.873, 0.202, 5.729], [3.273, 4.921, 10.739]], "N": [[10.503, 6.97, 6.969], [0.393, 10.627, 1.731], [1.931, 8.017, 7.836], [4.307, 6.681, 7.414], [9.26, 3.036, 4.689], [4.07, 7.533, 2.976], [5.06, 1.27, 7.7], [6.743, 7.729, 6.581], [1.852, 7.391, 4.961], [1.286, 3.072, 4.914], [4.751, 3.092, 9.795], [2.714, 10.223, 0.986], [2.351, 9.662, 3.795], [0.05, 0.777, 4.227], [6.334, 2.305, 5.423], [10.832, 5.394, 4.623], [0.862, 1.526, 10.618], [5.416, 5.734, 4.999], [3.087, 2.814, 1.062], [9.735, 3.258, 9.853], [7.149, 4.09, 0.059], [5.651, 5.276, 2.126], [2.217, 5.151, 8.427], [9.154, 0.403, 10.823], [8.802, 1.381, 2.466], [10.847, 3.898, 7.039]], "O": [[8.793, 9.611, 2.098], [7.309, 6.876, 0.45], [3.289, 7.23, 10.069], [5.868, 0.234, 3.799], [5.524, 9.105, 0.651], [2.046, 5.354, 2.991], [9.314, 7.779, 4.649], [8.996, 9.098, 8.802], [8.374, 0.422, 4.959], [4.027, 0.827, 10.196], [6.794, 4.392, 8.199], [2.564, 2.06, 8.204], [4.492, 3.882, 6.906], [7.077, 10.81, 8.993], [0.774, 9.824, 9.875], [5.592, 1.826, 1.417], [0.367, 9.395, 6.14], [9.042, 5.639, 9.546], [1.049, 4.336, 0.227], [0.616, 2.903, 2.242], [2.372, 1.234, 3.122], [8.254, 5.682, 5.642], [2.843, 5.103, 5.553], [9.627, 0.861, 8.507], [4.23, 8.676, 5.528], [5.429, 5.61, 10.147], [10.77, 7.17, 2.139], [6.821, 7.176, 3.742], [6.647, 10.558, 6.383], [0.432, 6.71, 10.018], [5.08, 9.316, 7.995], [3.554, 1.971, 5.585], [9.24, 4.776, 1.333]], "Si": [[4.412, 2.091, 0.361], [1.031, 7.92, 6.41], [9.381, 1.437, 4.079], [2.014, 10.604, 2.497], [4.003, 1.803, 8.897], [5.93, 10.707, 7.834], [1.693, 5.76, 4.5], [8.797, 4.418, 10.627], [10.649, 3.754, 5.313], [6.739, 0.688, 5.051], [4.341, 5.409, 6.256], [4.942, 2.34, 6.338], [1.239, 10.742, 0.209], [8.675, 10.625, 9.318], [3.217, 8.32, 4.253], [1.01, 2.034, 3.62], [10.12, 1.639, 9.959], [1.45, 2.794, 0.772], [2.895, 6.765, 8.485], [5.096, 8.136, 6.823], [5.33, 6.414, 3.329], [6.062, 4.131, 9.57], [9.742, 6.472, 5.508], [9.538, 0.1, 1.625], [6.899, 6.63, 5.328], [6.388, 5.594, 0.672]], "Zr": [[3.837, 8.452, 0.844], [0.119, 8.219, 8.951], [0.11, 4.932, 8.9], [2.108, 3.516, 6.871], [0.253, 5.346, 1.981]]}}, "structure_relaxed_by_dft": {"cubic_cell_side_angstrom": 10.861, "positions_angstrom": {"Ca": [[10.807, 9.076, 3.699], [7.817, 3.46, 2.523], [4.432, 2.146, 3.327], [8.439, 7.507, 2.263], [8.187, 3.291, 6.821], [7.319, 6.914, 8.906], [6.662, 10.681, 1.769], [8.784, 9.37, 6.376], [1.864, 0.201, 5.666], [3.31, 4.822, 10.603]], "N": [[10.448, 6.977, 7.077], [0.378, 10.618, 1.73], [1.836, 7.995, 7.96], [4.251, 6.702, 7.382], [9.22, 3.051, 4.674], [4.041, 7.502, 3.013], [5.056, 1.291, 7.66], [6.704, 7.752, 6.625], [1.802, 7.395, 5.017], [1.273, 3.135, 4.791], [4.791, 3.059, 9.771], [2.678, 10.134, 0.96], [2.317, 9.633, 3.782], [0.059, 0.814, 4.21], [6.339, 2.311, 5.401], [10.775, 5.435, 4.762], [0.856, 1.431, 10.518], [5.424, 5.746, 5.008], [3.09, 2.768, 1.03], [9.672, 3.18, 9.754], [7.207, 4.105, 0.067], [5.741, 5.321, 2.147], [2.222, 5.139, 8.362], [9.118, 0.378, 10.821], [8.773, 1.404, 2.474], [10.86, 3.792, 7.014]], "O": [[8.753, 9.633, 2.154], [7.392, 6.874, 0.404], [3.307, 7.156, 10.083], [5.847, 0.223, 3.801], [5.524, 9.045, 0.727], [1.855, 5.5, 2.862], [9.261, 7.81, 4.76], [8.94, 8.981, 8.895], [8.371, 0.43, 4.972], [4.006, 0.796, 10.131], [6.835, 4.375, 8.192], [2.565, 2.103, 8.154], [4.476, 3.913, 6.879], [7.04, 10.746, 8.992], [0.653, 9.669, 9.922], [5.583, 1.767, 1.385], [0.364, 9.413, 6.159], [9.168, 5.636, 9.469], [1.11, 4.175, 10.838], [0.611, 2.832, 2.123], [2.388, 1.209, 3.113], [8.216, 5.687, 5.718], [2.845, 5.111, 5.419], [9.567, 0.752, 8.473], [4.18, 8.711, 5.54], [5.468, 5.592, 10.128], [10.655, 7.364, 2.169], [6.801, 7.24, 3.798], [6.638, 10.547, 6.384], [0.528, 6.603, 10.396], [4.999, 9.341, 7.99], [3.543, 2.03, 5.556], [9.375, 4.828, 1.238]], "Si": [[4.408, 2.039, 0.336], [0.993, 7.935, 6.489], [9.363, 1.447, 4.08], [2.003, 10.566, 2.473], [3.991, 1.806, 8.852], [5.898, 10.695, 7.825], [1.586, 5.796, 4.434], [8.841, 4.401, 10.559], [10.621, 3.772, 5.268], [6.73, 0.686, 5.045], [4.298, 5.44, 6.217], [4.95, 2.374, 6.311], [1.202, 10.652, 0.194], [8.627, 10.531, 9.354], [3.167, 8.299, 4.277], [1.014, 2.054, 3.53], [10.085, 1.57, 9.903], [1.452, 2.715, 0.688], [2.879, 6.755, 8.483], [5.051, 8.156, 6.825], [5.342, 6.431, 3.355], [6.105, 4.102, 9.57], [9.697, 6.487, 5.602], [9.515, 0.123, 1.648], [6.886, 6.654, 5.376], [6.443, 5.614, 0.669]], "Zr": [[3.828, 8.383, 0.888], [0.031, 8.005, 9.124], [0.173, 4.765, 8.82], [2.162, 3.491, 6.721], [0.358, 5.713, 1.465]]}}, "run_times": ["melt and quench on the learned potential PET-MAD-S 1.6 (with VASP's single points, to correct its pressure), 6 runs (98 to 101 atoms): 5,344 to 6,973 s each on 4 vCPUs (AMD EPYC).", "r²SCAN+rVV10 relaxation in VASP, 6 runs (98 to 101 atoms): 351 to 824 s each on 16 vCPUs (AMD EPYC, Intel Xeon).", "r²SCAN response to a field in VASP, 4 runs (98 to 101 atoms): 1,060 to 2,500 s each on 16 vCPUs (AMD EPYC, Intel Xeon).", "r²SCAN+rVV10 force constants in VASP, 4 runs (98 to 101 atoms): 576 to 639 s each on 16 vCPUs (AMD EPYC, Intel Xeon).", "r²SCAN+rVV10 elastic constants in VASP, 6 runs (98 to 101 atoms): 654 to 1,136 s each on 16 vCPUs (AMD EPYC, Intel Xeon).", "HSE06 levels in VASP, 4 runs (98 to 101 atoms): 172 to 240 s each on 16 vCPUs (AMD EPYC).", "r²SCAN optical spectrum in VASP, 4 runs (98 to 101 atoms): 541 to 774 s each on 16 vCPUs (AMD EPYC, Intel Xeon)."]}